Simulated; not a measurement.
{"material": "HfSe₃ on Sb₂Te₃", "family": "stacked monolayers of unlike semiconductors", "design": {"first": "Sb2Te3", "second": "HfSe3"}, "method": "VASP, version 6.6.1. Each free sheet is relaxed in r²SCAN+rVV10 within its structure type, after a rough relaxation in PBEsol. Its band edges against the vacuum are HSE06's, plus the shift that spin–orbit coupling gives them in r²SCAN. A common cell of the two, strained by up to about 3% and relaxed in r²SCAN+rVV10, gives the binding energy, the spacing, and the dipole that joining makes, which is added to the free sheets' offsets.", "check_against_measurements": {"summary": "No barrier for electrons was scored against a measurement in this family. Five between dichalcogenides of Mo, W or Pt were missed by 0.07 eV on average (Baranowski 2017, Li 2021, Catanzaro 2023, Zhao 2024, Zhang 2025). The one that was found for another sheet, from MoS₂ into BN, is converted from two measurements for holes that disagree (Xing 2020, Huberich 2026), and the calculation is 1.3 eV under their mean. The barrier for holes failed its check, mostly through doubtful measurements that it missed by up to 2.8 eV, as from WSe₂ into SnS₂ (Zribi 2019). It was 0.4 to 0.5 eV too small into BN from three dichalcogenides (Ulstrup 2019, Sushko 2020, Magorrian 2022), and 0.4 too large from MoSe₂ into PbI₂ (Xiao 2020). From WS₂ into GaS it is 0.97 eV, against 0.58 for stoichiometric GaS and 0.92 for a sulphur-poor film (Lu 2021). The least change below is a guess from those misses. No binding energy was checked.", "properties": {"barrier for electrons": {"bar": "unchecked", "least_change_taken_as_resolved": "0.6 eV"}}, "failed": {"barrier for holes": "an error in a change of 1.12 eV, against a bar of 0.35 and 1.07 for predicting no change, mostly through three doubtful measurements among nine"}}, "no_result": "The electrons did not reach self-consistency.", "run_times": ["r²SCAN+rVV10 relaxation of a free sheet in VASP, on 8×8 k-points (5 atoms): 645 s on 16 vCPUs (Intel Xeon).", "r²SCAN and HSE06 bands of a free sheet in VASP, on 12×12 k-points (5 atoms): 214 s on 16 vCPUs (Intel Xeon).", "r²SCAN bands of a free sheet with spin–orbit coupling in VASP, on 24×24 k-points (5 atoms): 425 s on 16 vCPUs (AMD EPYC).", "r²SCAN+rVV10 relaxation of a free sheet in VASP, on 9×6 k-points (8 atoms): 1,278 s on 16 vCPUs (Intel Xeon).", "r²SCAN and HSE06 bands of a free sheet in VASP, on 12×10 k-points (8 atoms): 581 s on 60 vCPUs (AMD EPYC).", "r²SCAN bands of a free sheet with spin–orbit coupling in VASP, on 12×10 k-points (8 atoms): 486 s on 60 vCPUs (Intel Xeon).", "r²SCAN+rVV10 search for the stack's spacing in VASP, on 2×2 k-points (132 atoms): 4,676 s on 60 vCPUs (Intel Xeon).", "r²SCAN+rVV10 relaxation of the stack in VASP, on 2×2 k-points, 2 runs (132 atoms): 3,805 to 4,563 s each on 60 vCPUs (AMD EPYC, Intel Xeon).", "a step, with no result: 9,988 s on 60 vCPUs (AMD EPYC).", "r²SCAN+rVV10 energy and dipole of the stack's lower sheet in VASP, on 2×2 k-points (60 atoms): 987 s on 60 vCPUs (AMD EPYC).", "r²SCAN+rVV10 energy and dipole of the stack's upper sheet in VASP, on 2×2 k-points (72 atoms): 2,231 s on 60 vCPUs (AMD EPYC)."]}